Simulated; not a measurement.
{"material": "amorphous Ta₇₅La₁₉Zn₆ oxide", "nominal_atomic_percent": {"La": 5.9, "O": 68.94, "Ta": 23.29, "Zn": 1.86}, "how_its_cells_were_made": "The learned potential PET-MAD-S 1.6 cooled 6 melts of about 103 atoms (starting temperature 4200 to 4500 K) at 92 to 98 K/ps, with its pressure corrected to DFT's, to 45% of their starting temperature, and then to 300 K in a few ps. VASP, in r²SCAN+rVV10 without spin, then relaxed each glass's atoms and volume at 0 K. Springs kept the hot anions from pairing. So fast a quench leaves more disorder than a real glass has, and the composition may really crystallise or unmix.", "cells": 5, "density": {"method": "The volume that VASP's r²SCAN+rVV10 gave after the learned potential's quench.", "known_error": "It was 4% from the measured density (root mean square) in 45 oxide glasses and dense films.", "g_per_cm3": 7.42}, "thermal_conductivity": {"method": "Calculated by the harmonic theory of Allen and Feldman, in r²SCAN+rVV10 without spin, by our plane-wave PAW DFT code. That relaxed each cell's atoms again at its volume, to 0.003 eV/Å, and found its force constants by perturbation theory, at 500 eV and Γ. They were interpolated to 4×4×4 wavevectors, with the long-ranged forces of the Born charges. A mode's diffusivity sums its couplings to the others by the heat flux, and we gave that sum's delta function a Gaussian's standard deviation of 0.99 to 1 meV, which is four spacings of the lower half of the modes. The modes have Bose–Einstein statistics, and the structure is frozen at every temperature. Anharmonicity, the long free paths of sound waves, any electrons' heat and a film's interfaces are left out.", "known_error": "It usually reads low, and it failed its check on films. For about 55 bulk oxide glasses at room temperature, it gave a median 0.8 of the measured value, and 0.65 to 1.1 for eight in ten. About a quarter of those were measured as diffusivities, which we multiplied by our own heat capacities. For 19 oxide and nitride films the median was 0.8 too, but that range was 0.5 to 1.6, and it predicted the changes between one laboratory's films no better than assuming none. In–Zn and In–Ga–Zn oxides read 0.45 to 0.75, and no oxide of Hf or Zr could be checked. Other temperatures are nearly unchecked, and the cold values can be much lower still, as Si₃N₄'s was at 100 K.", "numerical_tests": "In tests on three to fourteen oxide cells each, other k-points, a higher cutoff or HSE06 moved the value at 300 K by under 2%. Twice the atoms moved Al₂O₃'s by 2%, and SiO₂'s by −1 ± 8%. VASP's force constants, with our own sum, agreed within 3% in two cells.", "cautions": ["Some of these results are doubtful; see the notes after them."], "at_300_k_w_per_m_k": 0.658, "its_standard_error_over_the_cells": 0.03, "by_cell_at_300_k_w_per_m_k": {"1": 0.728, "2": 0.612, "3": 0.599, "4": 0.731, "5": 0.618}, "thermal_diffusivity_at_300_k_mm2_per_s": 0.295, "by_temperature_w_per_m_k": {"100 K": 0.353, "150 K": 0.467, "200 K": 0.551, "250 K": 0.612, "300 K": 0.658, "400 K": 0.717, "500 K": 0.751, "600 K": 0.772}, "notes_on_the_results": {"cautions": ["In cell 2, some interpolated modes away from Γ are imaginary, and are left out."]}}, "minimum_thermal_conductivity": {"method": "Cahill and Pohl's formula, for comparison, with the speeds of sound from Voigt's averages of VASP's r²SCAN+rVV10 elastic constants. For those a learned potential proposed how the ions follow a strain.", "known_error": "For about 75 oxides and nitrides, the value at 300 K was a median 1.0 times the measured one, and 0.7 to 1.6 for eight in ten. Such cells' Young's moduli average about a fifth under the measured ones, so the speeds are probably a tenth low.", "longitudinal_and_transverse_speeds_km_per_s": [3.81, 2.05], "at_300_k_w_per_m_k": 0.71, "at_high_temperature_w_per_m_k": 0.75}, "thermodynamics": {"method": "Our harmonic sums over the same r²SCAN+rVV10 modes of our DFT code, at constant volume.", "known_error": "They weren't checked against measurements. They leave out anharmonicity, expansion, the glass transition and the configurational entropy.", "heat_capacity_j_per_g_k": {"100 K": 0.137, "150 K": 0.195, "200 K": 0.24, "250 K": 0.275, "300 K": 0.3, "400 K": 0.334, "500 K": 0.353, "600 K": 0.366}, "vibrational_entropy_at_300_k_j_per_k_and_mole_of_atoms": 21.5, "zero_point_energy_mev_per_atom": 68.4}, "vibrations": {"method": "Our sums over the same harmonic r²SCAN+rVV10 modes and Allen–Feldman diffusivities of our DFT code, with the cells pooled. A participation ratio is 1 where all atoms share a mode's energy equally.", "known_error": "They weren't checked against measurements. In four cells of various glasses, VASP's wavenumbers agreed within about 5 cm⁻¹ (root mean square). So small a cell describes the lowest band poorly, and overstates a localised mode's participation ratio.", "columns": ["per cent of the modes", "their mean diffusivity in mm²/s", "per cent of the conductivity at 300 K", "their mean participation ratio at Γ", "per cent of the infrared intensity at Γ, by the Born charges of every cell"], "by_wavenumber_per_cm": {"0 to 50": [3.2, 0.613, 8.8, 0.22, 0.2], "50 to 100": [9.3, 0.409, 17.0, 0.25, 0.9], "100 to 150": [10.0, 0.335, 14.6, 0.3, 2.1], "150 to 200": [9.4, 0.274, 11.0, 0.36, 4.0], "200 to 250": [8.3, 0.252, 8.6, 0.37, 4.9], "250 to 300": [7.2, 0.262, 7.4, 0.35, 7.4], "300 to 350": [6.9, 0.261, 6.6, 0.34, 9.5], "350 to 400": [6.3, 0.258, 5.6, 0.31, 7.6], "400 to 450": [6.0, 0.222, 4.3, 0.28, 6.8], "450 to 500": [5.3, 0.213, 3.4, 0.22, 7.2], "500 to 550": [4.1, 0.201, 2.3, 0.19, 7.2], "550 to 600": [3.9, 0.217, 2.1, 0.16, 9.1], "600 to 650": [4.1, 0.242, 2.2, 0.19, 10.3], "650 to 700": [4.0, 0.256, 2.1, 0.21, 8.2], "700 to 750": [2.7, 0.278, 1.3, 0.2, 6.8], "750 to 800": [1.7, 0.291, 0.8, 0.19, 2.7], "800 to 850": [2.3, 0.281, 0.9, 0.19, 2.0], "850 to 900": [2.7, 0.18, 0.6, 0.16, 1.5], "900 to 950": [1.9, 0.119, 0.2, 0.11, 1.4], "950 to 1000": [0.6, 0.055, 0.0, 0.05, 0.3]}}, "dielectric_response": {"method": "Perturbation theory in r²SCAN+rVV10 by our DFT code, on a shifted 2×2×2 mesh, with the ions' part from the harmonic modes at Γ. One soft mode can dominate that part in a cell, so these are medians over every cell.", "known_error": "These weren't themselves checked against measurements. In 356 oxide cells both constants were a median 2% above those of a method in VASP, whose static constant erred by about 25% against measured oxides. That one was 1.6 to 1.8 times too high for five of nine films with much La or Zr, and only 0.4 to 0.6 of the four highest measured constants, those of Nb₂O₅, SrTa₂O₆, LaLuO₃ and a bismuth borate.", "electronic_dielectric_constant": 4.16, "static_dielectric_constant": 19.6, "mean_born_charges_e": {"La": 4.44, "O": -2.41, "Ta": 5.87, "Zn": 2.39}}, "notes_on_the_results": {"remarks": ["One melt gave no relaxation. The relaxation stalled."]}, "run_times": ["r²SCAN+rVV10 relaxation, perturbation theory with a field and Allen–Feldman sums in our DFT code, 5 runs (103 atoms): 678 to 810 s each on 16 vCPUs (AMD EPYC)."]}